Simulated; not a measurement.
{"formula": "Sr2Pt3GaGe4", "space_group": "P-4m2", "property": "optical response and colour of a metal", "method": {"name": "r²SCAN", "program": "dft", "known_error": "In our tests on 21 metals, its reflectance near 633 nm missed the measured one by 4 percentage points in the median, but by 19 to 28 in copper, TiN and AuAl₂, and in an earlier test by 38 in VN."}, "notes": ["The spectrum is that of independent particles, without local fields or spin–orbit coupling. The free electrons' damping isn't calculated, but taken as 0.1 eV. The transitions between bands are smeared by 0.1 eV, and their lifetimes, which would smooth peaks and dips, are left out.", "A reflectance is a flat surface's at normal incidence, and the colour is that of its mirror reflection in daylight. They and ε are means over polarisations. The film is free-standing and has that mean ε, and the sunlight is AM1.5G. The sphere is far smaller than the wavelength, and a value for a range is a mean over photon energy.", "The lowest plasmon is taken as the first energy at which ε₁ rises through zero with an ε₂ under 2, or under 5 if that zero is sharp. The strongest peak of energy loss can lie far higher. Over 8 eV ε₁ often grazes zero, so the plasmon can be many eV wide, and another zero could have counted. Its energy hasn't been tested against measurement."], "values": {"unscreened_plasma_energy_of_free_electrons_eV": 4.94, "least_unscreened_plasma_energy_over_polarisations_eV": 3.25, "polarisation_of_plasmon_and_onset": "across c", "lowest_plasmon_eV": 13.75, "interband_onset_eV": null, "reflectance_percent": {"450 nm": 49, "550 nm": 60, "633 nm": 57, "650 nm": 57}, "permittivity_at_633_nm": {"ε1": -4.4, "ε2": 17}, "interband_ε2": {"0.5 eV": 66, "0.75 eV": 39, "1 eV": 27, "1.25 eV": 20, "1.5 eV": 22, "2 eV": 16, "3 eV": 6.7, "5 eV": 8.3}, "plasmonic_quality_−ε1/ε2_at_633_nm": 0.27, "colour_CIELAB": {"L*": 81, "a*": -5, "b*": 9, "C*": 10}, "sunlight_absorbed_by_an_opaque_piece_percent": 38, "daylight_through_a_10_nm_film_percent": 29, "width_of_hyperbolic_range_eV": 0.0, "absorption_of_a_small_sphere_in_water_um2_per_um3": {"400 to 700 nm": 25, "700 to 1350 nm": 5.9}, "mean_interband_ε2_from_800_to_2500_nm": 32}, "structure": {"cell": {"a": 4.385, "c": 10.348}, "sites": [["Sr", "2g", 0, 0.5, 0.2518], ["Pt", "1a", 0, 0, 0], ["Pt", "2g", 0, 0.5, 0.6198], ["Ga", "1b", 0.5, 0.5, 0], ["Ge", "1c", 0.5, 0.5, 0.5], ["Ge", "1d", 0, 0, 0.5], ["Ge", "2g", 0, 0.5, 0.8627]], "relaxed_in": "r²SCAN", "starting_structure": "a calculated one from the Alexandria database"}, "ground_state": {"method": "r²SCAN", "program": "dft", "energy_above_hull_meV_per_atom": 25, "magnetic_order": "none"}, "notes_on_the_results": {"notes": ["The free electrons' plasma energy is 4.94 eV (5.6 across c and 3.2 along c). The plasmon is given for light polarised across c, where the crystal conducts best. That polarisation's ε₁ first rises through zero at 3.27 eV, but with an ε₂ of 6.3 that is too damped to count as a plasmon. The lowest zero that is sharp, or has little loss, is the plasmon at 13.75 eV.", "Up to 8 eV, the mean ε₂ of the transitions between bands has a local peak of 8.7 at 3.8 eV. For light polarised across c, the ε₂ of the transitions between bands is already over 1 at 0.3 eV, the lowest energy that is looked at, so no onset is given. A clear window, in which it stays under 1 just above the plasmon, is looked for only where the plasmon lies under 5 eV.", "At 633 nm, depending on the polarisation, it reflects 55% across c and 59% along c, a contrast of 3 points by the unrounded values.", "Between 0.5 and 5 eV, a small sphere of it in water absorbs with its most prominent peak at 3.05 eV, where its cross-section for each volume is 41 μm² per μm³ and ε is −2.1 + 6.6i for the polarisation that absorbs most. By 5 eV that cross-section has risen further, to 54. The sphere's plasmon needs ε₁ near −3.5 and a small ε₂.", "From 2.88 eV to 3.26 eV, ε₁ is negative for one polarisation and positive for another, and that is the widest of several such stretches. But to count as hyperbolic it has to be larger in size than ε₂ in both, and no such range is 0.05 eV wide. Within that stretch it comes nearest at 3.05 eV, where ε is −2.1 + 6.6i across c and 2.0 + 6.6i along c."]}, "run_times": {"this_property": ["r²SCAN single point with independent-particle optics (10 atoms, 294 k-points, 147-point k-mesh for the optics, 157 bands, k·p interpolation between the k-points): 1.7 min on 4 vCPUs (AMD EPYC)."]}}